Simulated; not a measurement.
{"step": "Rh(C2H5)* → Rh* + C2H5*", "face": "RhAl(110)", "about": "Part of a network of reactions for the thermal atomic layer deposition of RhAl on itself. The slab was cut from the crystal at rev-vdW-DF2's lattice (a = 2.990 Å), and is 6.4 Å thick, with its lowest 50% of atoms held and Al and Rh outermost. In rev-vdW-DF2 it had the lowest surface energy of 8 endings of 5 low-index faces that aren't polar, each in its smallest cell, at chemical potentials midway between those of the film's equilibria with its two neighbouring solids. In rev-vdW-DF2's tests of this slab with Cl, CO and an adatom, a finer k-mesh than the energies' moved an energy of adsorption by up to 0.04 eV (2.3%), a wider cell (where the site was the same) by 0.009 eV (0.5%), and more held layers by 0.06 eV (3.7%), where the percentages are of those energies' mean size.", "method": "Plane-wave PAW DFT in our DFT code. rev-vdW-DF2 made the structures and vibrations, from starts that learned potentials proposed, and r²SCAN+rVV10, optB88-vdW and RPBE are single points on those structures. optB88-vdW is close kin to rev-vdW-DF2, so their agreement shows little, and RPBE has no dispersion, so it binds large fragments too weakly. A star marks what is adsorbed. Each fragment is alone in its cell on a clean face, where a film that grows is crowded and rough. Energies are electronic, with no zero-point energy unless they say so. The slab is Al32Rh32, with its lowest 32 atoms held, in a cell of 1.01 nm² by 25 Å, with a dipole correction. Its k-mesh is 2×2 shifted for structures and 3×3 for energies, which are extrapolated from a Gaussian smearing of 0.2 eV. Each energy had a search for lower electronic states. rev-vdW-DF2's also tested for a magnet, and the other methods have spin only where it found one. Wavenumbers are with the slab held still, so by the reduced mass the stretch of a bond to one of its atoms is too low, by up to about half where that atom is much the lighter. Reactants and products are each at their lowest found, and apart, from runs that aren't among those timed here. Atoms count as bonded within 1.22 times the sum of their covalent radii plus 0.1 Å, and hollows of different stacking aren't told apart.", "search": "The learned potential PET-MAD began 18 scans and 40 guesses with the bonds half made, and refined the lowest, which it also tried at 24 other places. Another learned potential climbed from 32 copies of the lowest tops. DFT tried 2 of the lowest paths, and a lower one may exist. Moves between sites and conformers are taken to be faster than the step. One calculator jumped between all these structures, which is the likely cause of any warning on its trajectory's energy.", "known_errors": ["Against 15 barriers of small molecules on Ru, Rh, Ir and NiAl, derived from measurements (three are those of functionals that match molecular beams, one of them RPBE), the mean absolute error was 0.41 eV (46% of the mean size) in rev-vdW-DF2, 0.50 (55%) in r²SCAN+rVV10, 0.35 (39%) in optB88-vdW and 0.16 (18%) in RPBE. On average rev-vdW-DF2 put the 7 from the gas 0.56 eV (77%) too low, the 5 splittings on the surface 0.29 eV (31%) too low and the 3 recombinations 0.28 eV (22%) too high. In rev-vdW-DF2, 29 differences between them of over 0.2 eV (0.87 on average) were 58% off, and 86% had the right sign. So rev-vdW-DF2 missed our pass mark (0.2 eV and 25%, with differences under 50% off and 85% right in sign). RPBE met it. Trends between faces are barely tested. No measured case had a halogen, a precursor or a large ligand, or was on Mo or a silicide.", "In all 26 whole reactions that were checked against tabulated enthalpies (of metal halides, carbonyls and RuO₄), all four methods put the way from the gaseous precursor to the film too far uphill, by a mean 1.6 to 1.9 eV a molecule (47% to 57% of the mean size). Their spread doesn't show this error, and how it's shared among the steps is unknown.", "A random 162 steps were searched again on PET-MAD alone, about three times as hard and from another seed. In rev-vdW-DF2 its top was over 0.1 eV lower (about 14% of a typical barrier) in 24, and that much higher in 11. Only 10 of the lower ones were converged saddles that lead to the products, and those were at most 0.5 eV lower.", "As a test of the program alone, VASP made r²SCAN+rVV10 single points on the same structures for 1099 steps of smaller fragments without spin. Its barriers differed from our DFT code's by a mean 0.004 eV (0.6% of their mean size), and by at most 0.03."], "outcome": "The top is a saddle that was converged on DFT's forces, with a negative curvature along its mode. DFT relaxations from its two sides gave the structures before and after it. Those could stop at 0.05 eV/Å, so either may be a shelf and no true minimum.", "top_above_the_reactants_eV": {"rev-vdW-DF2": 0.83, "r²SCAN+rVV10": 0.86, "optB88-vdW": 0.83, "RPBE": 1.02, "range": "0.19 eV, 21% of their mean size (0.03 eV without RPBE)"}, "reaction_energy_eV": {"rev-vdW-DF2": 0.45, "r²SCAN+rVV10": 0.54, "optB88-vdW": 0.39, "RPBE": 0.48, "range": "0.15 eV, 32% of their mean size (0.15 eV without RPBE)", "signs": "agree"}, "rates": {"about": "By transition-state theory, at kT/h over the highest in free energy of the top and the two sides, with no tunnelling, diffusion or count of equivalent paths. Where two fragments meet, a constant is per site, and is to be multiplied by both coverages. The adsorbate's atoms vibrate harmonically on a rigid slab, with imaginary modes and those under 50 cm⁻¹ raised to that, which understates the entropy of what is loosely bound.", "°C": [200, 300, 400], "forward": {"rev-vdW-DF2_zero_point_change_to_the_top_eV": -0.05, "rev-vdW-DF2_prefactor_over_the_top_at_300_°C_per_s": "4.7e+12", "log10_rate_constant_per_s": {"rev-vdW-DF2": [4.3, 5.8, 6.9], "r²SCAN+rVV10": [4.0, 5.5, 6.6], "optB88-vdW": [4.3, 5.8, 6.9], "RPBE": [2.3, 4.2, 5.5], "range": [2.0, 1.6, 1.4], "range_without_RPBE": [0.3, 0.3, 0.3]}}, "backward": {"rev-vdW-DF2_zero_point_change_to_the_top_eV": -0.08, "rev-vdW-DF2_prefactor_over_the_top_at_300_°C_per_s": "2.7e+12", "log10_rate_constant_per_s": {"rev-vdW-DF2": [9.1, 9.7, 10.2], "r²SCAN+rVV10": [9.8, 10.3, 10.6], "optB88-vdW": [8.5, 9.2, 9.7], "RPBE": [7.4, 8.4, 9.0], "range": [2.4, 1.9, 1.6], "range_without_RPBE": [1.3, 1.1, 0.9]}}}, "in_rev-vdW-DF2": {"apart": {"Rh(C2H5)*": "Rh to 2 Al and 2 Rh", "Rh*": "Rh to 2 Al and 2 Rh", "C2H5*": "C to 1 Rh"}, "along_the_path": {"before": {"eV_against_the_top_on_the_structures_mesh": -0.86, "parting_Rh1–C2_Å": 2.04, "bonded": "Rh to 2 Al and 2 Rh"}, "top": {"eV_against_the_top_on_the_structures_mesh": 0.0, "parting_Rh1–C2_Å": 2.31, "bonded": "Rh to 2 Al and 2 Rh; C to 1 Rh"}, "after": {"eV_against_the_top_on_the_structures_mesh": -0.34, "parting_Rh1–C2_Å": 3.8, "bonded": "Rh to 2 Al and 2 Rh; C to 1 Rh"}}, "at_the_top": {"bonds_to_the_slab_Å": {"Rh1–Al(s)": [2.27, 2.41], "Rh1–Rh(s)": [2.73, 2.88], "C2–Rh(s)": [2.46]}, "own_bonds_Å": {"Rh1–C2": 2.31, "Rh1–H3": 1.99, "C2–H3": 1.14, "C2–H4": 1.11, "C2–C5": 1.52, "C5–H6": 1.1, "C5–H7": 1.1, "C5–H8": 1.1}, "bader_charge_e": -1.05, "bader_charges_e": {"Rh1": -0.83, "C2": -0.27, "H3": -0.01, "H4": 0.04, "C5": 0.01, "H6": 0.0, "H7": 0.01, "H8": 0.0}, "work_function_eV": {"clean": 5.05, "with_it": 4.56}, "d_band_centre_of_the_bonded_atoms_when_clean_eV": -1.61, "largest_move_of_a_slab_atom_Å": 0.21, "wavenumbers_cm-1": "241i 65 88 94 125 164 186 197 247 356 842 923 980 1060 1121 1348 1380 1413 1431 2533 2863 2888 2941 2979", "structure_Å": "Rh1 0.00 0.00 1.62; C2 -0.04 -2.25 2.14; H3 0.73 -1.56 2.61; H4 0.56 -3.18 2.14; C5 -1.31 -2.39 2.96; H6 -1.73 -3.40 2.87; H7 -1.11 -2.20 4.03; H8 -2.12 -1.69 2.66; Al(s) 0.94 1.53 0.01; Al(s) -0.97 -1.05 -0.14; Rh(s) -1.70 1.51 -0.14; Rh(s) 1.81 -0.97 -0.18; Rh(s) 0.09 -3.35 -0.06"}}, "run_times": ["a search for a fragment's poses with the learned potential PET-MAD (72 atoms): 276 s on 16 vCPUs (Intel Xeon).", "a search for a step's saddles with the learned potential PET-MAD (72 atoms): 1,123 s on 16 vCPUs (AMD EPYC).", "rev-vdW-DF2 search for a saddle and its ends in our DFT code, with the learned potential PET-MAD choosing the steps, 2 runs (72 atoms): 205 to 1,147 s each on 16 vCPUs (Intel Xeon).", "rev-vdW-DF2 relaxation of a slab in our DFT code (64 atoms): 21 s on 16 vCPUs (AMD EPYC).", "rev-vdW-DF2 single point on a slab in our DFT code, with a search for lower electronic states, 3 runs (64 to 72 atoms): 12 to 395 s each on 16 vCPUs (AMD EPYC, Intel Xeon).", "r²SCAN+rVV10 single point on a slab in our DFT code, with a search for lower electronic states, 2 runs (64 to 72 atoms): 72 to 249 s each on 16 vCPUs (AMD EPYC, Intel Xeon).", "optB88-vdW single point on a slab in our DFT code, with a search for lower electronic states, 2 runs (64 to 72 atoms): 21 to 70 s each on 16 vCPUs (AMD EPYC, Intel Xeon).", "RPBE single point on a slab in our DFT code, with a search for lower electronic states, 2 runs (64 to 72 atoms): 18 to 59 s each on 16 vCPUs (AMD EPYC, Intel Xeon).", "searches for saddles and their ends with a learned potential, and not DFT (72 atoms): 18 s on one shared H100.", "rev-vdW-DF2 force constants of an adsorbate by finite differences in our DFT code, 2 runs (72 atoms): 295 to 338 s each on 16 vCPUs (AMD EPYC, Intel Xeon)."]}